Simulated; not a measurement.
{"defect": "a dangling bond on C, backed by three Si", "passivant": "Cl", "place": "0.9 Å into the 4H-SiC from interface 2, the C face, (000-1), of 4H-SiC under SiO₂", "stack": "SiO₂ on the polar faces of 4H-SiC", "series": ["one dangling bond's passivants (at H187, a dangling bond on C, backed by three Si) in a stack of SiO₂ on the polar faces of 4H-SiC, by the passivant", "Cl on the dangling bonds in a stack of SiO₂ on the polar faces of 4H-SiC"], "model": "The clean cell has 282 atoms and is 11.1 × 11.1 Å in the plane. It repeats 15 Å of 4H-SiC and 11 Å of amorphous SiO₂, with no vacuum. In the plane the 4H-SiC has r²SCAN's lattice constant (a = 3.078 Å). The film is one small, fully bonded network of about 2.2 g/cm³, which stands in for the glass. Interface 1 has 11 Si–O bonds to the film, with one C adatom on three Si. Interface 2 has eight C–Si and three C–O bonds to the film. The cell is one of 48 networks that were annealed by switching bonds under a model of springs, with eight H atoms on chosen sorts of site. The learned potential PET-MAD relaxed the lowest, and r²SCAN chose among eight for a low energy, a clean gap, a small field in the channel and a usual density. The cell was aged until 47 anneals and pushes with PET-MAD proposed nothing that r²SCAN put 0.01 eV lower. r²SCAN then relaxed its atoms and its period. A real interface has many local structures, and this is only one.", "method": "Plane-wave PAW DFT in our DFT code, with waves that fade out about a cutoff of 510 eV and end at 561, the one k-point (¼, ¼, ¼) and 0.01 eV of Gaussian smearing. The meta-GGA r²SCAN and the screened hybrid HSE06 each relaxed all the atoms, at a fixed lattice. The learned potential PET-MAD, which knows no charge, relaxed 12 starts of the bare defect and 40 with the passivant, and proposed their forms. Rough neutral single points, and then the relaxed states' orbitals, suggested which charges could be stable with the Fermi level between about -1.6 and 4.7 eV on HSE06's scale below. No charge past ±4 was tried, nor past ±2 in a cell that differs from the clean one only by an O atom or an added H. r²SCAN relaxed the likeliest forms, and any that were built by rule, with the charge +1, 0 or −1 when bare and +2, +1 or 0 with the passivant. In each charge that the passivated one held, it also relaxed any new form among the lowest two that another learned potential found from those forms and 32 or more distortions. For the passivated defect that search had two rounds, whose starts and forms are counted together, repeats included. The second had more and other distortions, and handed up to twice as many forms to r²SCAN. HSE06 relaxed the lowest of them, and further starts. Each charge's lowest state was then solved again with a free spin and a search for lower electronic states. A charge counts only if it stays at the defect, and its periodic images are removed by this study's own solution of Komsa and Pasquarello's model for layered dielectrics. The single points are only of the charges that HSE06 holds. So small a cell can't show a shallow level. A layer's band edges are calculated apart, in the same functional on a k-mesh, and lined up by the potential at its inner atoms. They are the bulk material's, and lack a thin layer's confinement, though a monolayer's are those of the lone sheet. A crystal's have r²SCAN's shift from spin–orbit coupling, which nothing else has, and a glass's lie in the tails of its bands. No energy has vibrations or temperature.", "known_errors": "Against 10 measured activation energies of H₂'s reaction with dangling bonds and of the H's loss, with zero-point terms, HSE06 was 0.35 eV off on average (16% of their size). That missed our marks, but beat predicting no change between like cases. The others' mean misses were: HISS 0.36 eV (17%), r²SCAN 0.39 eV (18%). At the Si and Ge of a channel, its barriers counted from H₂ in the gas were on average 0.33 eV too low (21%), and its energies to free an H atom 0.48 eV too high (18%). Some of the measured barriers count from H₂ dissolved in the oxide, which could move that first error by 0.1 eV (6%) either way. Those are all in Si, SiGe, SiC or SiO₂, and no other material's, passivant's or step's energy was checked. r²SCAN's anharmonic X–H stretches were on average 2.6% from 12 measured ones, some of them on free surfaces. That failed our check, as it did no better between like cases than predicting no change. Against 10 measured levels of dangling bonds at Si and SiC under SiO₂, HSE06 was 0.58 eV off on average (28% of the gap). That failed our check, as it did no better between like cases than predicting no change. On Si its +1/0 levels were on average 0.31 eV too low (28%), and its 0/−1 levels 0.13 eV too high (12%). On SiC those of a C adatom over a second-layer C, which may not be the measured centre, were 2.01 eV too high (62%). On the hollow site, which was tried afterwards, its +1/0 level was 0.43 eV too low (13%), and its 0/−1 level 0.92 eV too high (28%). Against 46 measured levels of main-group defects in bulk crystals, placed in the middle of such stacks' channels, HSE06 gave a value for 43, and was 0.13 eV off on average (7% of the gap). That missed our marks, but beat predicting no change between like cases. Against 24 measured levels of transition metals placed likewise, HSE06 was 0.18 eV off on average (13% of the gap). That passed our check. Against 9 measured levels in insulators, which are less surely assigned, HSE06 gave a value for 7, and was 0.54 eV off on average (8% of the insulator's calculated gap), mostly too low. That missed our marks, but beat predicting no change between like cases. Against 36 measured valence offsets at insulators, HSE06 was 0.73 eV off on average (36% of their size), mostly too low. That missed our marks, but beat predicting no change between like cases. HSE06's isotropic hyperfine couplings were a median of 22% from 9 measured ones. That missed our marks, but beat predicting no change between like cases. This stack's HSE06 barrier for holes from 4H-SiC into amorphous SiO₂, at its (0001) face, is 0.64 eV (23%) under the median of 4 laboratories' measurements, which span 1.1 eV. This stack's HSE06 barrier for electrons from the valence edge of 4H-SiC into amorphous SiO₂, at its (0001) face, is 0.72 eV (12%) under one laboratory's measurement. A 4×4 k-mesh moved r²SCAN's formation energies of seven defects by up to 0.03 eV (about 1%) in a stack on Si that is 12 Å wide, and a Si vacancy's by 0.18 eV (about 5%) in one of 11 Å. The search for forms had one round unless the method says two, and it can miss a lower one, above all in a glass. After one round, a harder search put some charge over 0.1 eV lower in r²SCAN in 18 of 70 random defects, by 0.55 eV on average (19% of those formation energies) and up to 1.3. After two, a third round did so in 8 of 50 others, by 0.47 eV on average (23% of those formation energies) and up to 1.0. A state with fewer than two unpaired electrons had our DFT code's light search for lower electronic states, and its standard one lowered none of 180 such states. In 139 defects, VASP's r²SCAN levels on the same structures differed by 0.02 eV on average (0.8% of the first layer's HSE06 gap). In 73 cases drawn at random, a wider search from another seed found a passivated form over 0.1 eV lower in r²SCAN for 21, by up to 3.44 eV (74% of its binding energy). In 69 cases, VASP's r²SCAN binding energy on the same structures differed by 0.03 eV on average (0.5%).", "notes": ["The stack was built round an H atom at this site, so a larger passivant may have less room than one that was there as the insulator grew.", "In each charge the search preferred forms in which the passivant stays as a cap on that atom. One with other bonds can be lower.", "Bare: At a level outside the gap of 4H-SiC, one of the two charges would in time give its carrier to those bands. It stays at the defect here, since this thin cell's gap is wider or its own atoms hold it.", "With the passivant: Other charges were tried only in r²SCAN, which gave none that HSE06 took up. This cell can't show a shallow level.", "With the passivant: The defect may have further levels in its own layer's wider gap, since a charge whose orbital lies in the bands of 4H-SiC can't be kept on it here."], "conventions": "Edges, levels and orbitals count from each functional's own valence edge of 4H-SiC, where that layer comes nearest to the bare defect. A built-in field makes that edge vary with depth, which moves any energy that changes the charge. A binding energy is what it takes to remove the passivant, and a reaction energy is negative where passivation gives energy off. An energy at an edge or at mid-gap has the Fermi level there in 4H-SiC, and each defect in its lowest held charge. Atoms keep their numbers in the clean stack, added ones follow those, and z runs across the layers. Each near atom is at its periodic image nearest the defect, so a bond may cross the cell's edge. An IAO charge is an atom's charge in our DFT code's intrinsic atomic orbitals.", "band_edges_eV": {"HSE06": {"4H-SiC": {"valence": 0.0, "conduction": 3.13}, "amorphous SiO₂": {"valence": -2.36, "conduction": 5.11}}, "HISS": {"4H-SiC": {"valence": 0.0, "conduction": 3.67}, "amorphous SiO₂": {"valence": -2.67, "conduction": 5.87}}, "TASK": {"4H-SiC": {"valence": 0.0, "conduction": 2.96}, "amorphous SiO₂": {"valence": -2.12, "conduction": 6.38}}, "r²SCAN": {"4H-SiC": {"valence": 0.0, "conduction": 2.6}, "amorphous SiO₂": {"valence": -1.92, "conduction": 4.44}}, "G₀W₀ from HSE06, in the bulk crystal, on HSE06's scale, with no like correction to the defect's levels": {"known_error": "G₀W₀'s edges aren't shown to be better than the hybrids'. It has no vertex terms or vibrations, its gap of Si is 1.41 eV, or 26% over the 1.12 measured at room temperature, and a start from r²SCAN made seven crystals' gaps 6 to 15% narrower.", "4H-SiC": {"valence": -0.68, "conduction": 3.01}}}, "binding_energy_eV": {"against a free Cl atom": {"with both in charge 0": {"HSE06": 2.26, "HISS": 2.24, "r²SCAN": 2.34}, "at the valence edge": {"HSE06": 2.26, "HISS": 2.24, "r²SCAN": 2.34}, "at mid-gap": {"HSE06": 2.26, "HISS": 2.24, "r²SCAN": 2.34}, "at the conduction edge": {"HSE06": 0.97, "HISS": 0.84, "r²SCAN": 1.18}}}, "reaction_energy_at_mid-gap_eV": {"exchanging atoms with Cl₂ molecules": {"HSE06": -0.96, "HISS": -1.04, "r²SCAN": -1.04}, "from HCl, giving off 1/2 H₂": {"HSE06": 0.02, "HISS": -0.02, "r²SCAN": -0.08}}, "effect on the gap of 4H-SiC": {"bare, it has a deep level in the gap; with the passivant, it is neutral across the gap": ["HSE06", "HISS", "r²SCAN"]}, "lowest_held_charges_as_the_Fermi_level_rises_through_that_gap": {"bare": {"HSE06": ["0", "−1"], "HISS": ["0", "−1"], "TASK": ["0", "−1"], "r²SCAN": ["0", "−1"]}, "passivated": {"HSE06": ["0"], "HISS": ["0"], "r²SCAN": ["0"]}}, "charge_transition_levels_eV": {"bare": {"+1/0": {"HSE06": -0.14, "HISS": -0.1, "TASK": -0.33}, "0/−1": {"HSE06": 1.84, "HISS": 2.27, "TASK": 1.44, "r²SCAN": 1.45}}, "passivated": "No deep level was found."}, "agreement_of_the_functionals": {"spread_of_the_binding_energy_at_mid-gap": "0.10 eV, or 4% of HSE06's binding energy", "all_give_the_reaction_with_the_elements_one_sign": true, "all_give_one_effect_on_the_gap": true}, "bare_at_mid-gap_in_HSE06": [{"charge": "0", "net_spin_moment_mu_B": 1, "atoms": [{"atom": "C2", "bonds_angstrom": {"Si17": 1.838, "Si19": 1.848, "Si16": 1.849}, "bond_angles_degrees": [112.6, 116.1, 116.9], "iao_charge": -0.82, "iao_charge_in_the_clean_stack": -0.99}], "largest_move_of_a_host_atom_angstrom": {"within 5 Å": 0.16, "beyond": 0.01}, "hirshfeld_spins": {"C2": 0.61}, "hyperfine_couplings_MHz": [{"atom": "C2", "isotope": "C-13", "isotropic": 101.1, "principal_values": [35.8, 35.9, 231.6]}, {"atom": "Si19", "isotope": "Si-29", "isotropic": 34.0, "principal_values": [32.8, 33.3, 36.1]}, {"atom": "C34", "isotope": "C-13", "isotropic": 24.8, "principal_values": [20.0, 20.2, 34.2]}, {"atom": "Si16", "isotope": "Si-29", "isotropic": 31.7, "principal_values": [30.5, 31.2, 33.4]}], "localised_orbitals": [{"eV": 2.3, "spin": "down", "filling": 0.0, "share_on_the_near_atoms": 0.88, "largest_shares": {"C2": 0.56}}], "included_correction_for_periodic_images_eV": 0.0}], "passivated_in_HSE06": [{"charge": "0", "net_spin_moment_mu_B": 0, "atoms": [{"atom": "Cl283", "bonds_angstrom": {"C2": 1.791}, "iao_charge": 0.03}, {"atom": "C2", "bonds_angstrom": {"Cl283": 1.791, "Si17": 1.869, "Si19": 1.883, "Si16": 1.892}, "bond_angles_degrees": [99.7, 105.8, 109.9, 112.6, 113.7, 114.3], "iao_charge": -0.79, "iao_charge_in_the_clean_stack": -0.99}], "new_bonds_angstrom": {"C2–Cl283": 1.79}, "largest_move_of_a_host_atom_angstrom": {"within 5 Å": 0.3, "beyond": 0.13}, "included_correction_for_periodic_images_eV": 0.0, "near_atoms_angstrom": {"C2": [0.08, -0.11, 0.88], "Cl283": [-0.08, 0.11, -0.88], "Si17": [-1.23, 1.08, 1.47], "Si19": [1.84, 0.39, 1.31], "Si16": [-0.36, -1.87, 1.43], "O266": [1.82, -1.74, -1.66], "O256": [-1.18, 2.73, -0.6], "C3": [-0.86, 2.8, 0.8], "C13": [-2.9, 0.53, 0.84], "C7": [2.24, 2.12, 0.56], "C1": [-2.06, -2.4, 0.81], "O246": [-2.53, -1.2, -1.68], "C11": [0.93, -3.04, 0.79], "C5": [3.12, -0.88, 0.69], "O251": [-0.57, -2.93, -1.62], "O260": [-0.56, 1.1, -3.5], "C32": [-1.2, 1.11, 3.34], "C34": [1.81, 0.39, 3.23], "C31": [-0.35, -1.84, 3.31]}}], "charges_tried_and_not_held_with_the_passivant": {"r²SCAN": {"+2": "a hole lay in the stack's own filled states, wholly or in part", "+1": "a hole lay in the stack's own filled states, wholly or in part"}}, "run_times": ["r²SCAN relaxation in our DFT code, 8 runs (281 to 282 atoms): 48 to 709 s each on 16 vCPUs (AMD EPYC, AMD EPYC 9755, Intel Xeon).", "search of the defect's forms with the learned potential PET-MAD, 3 runs (281 to 282 atoms): 258 to 327 s each on 16 vCPUs (AMD EPYC, Intel Xeon).", "r²SCAN single point with a search for lower states in our DFT code, 5 runs (281 to 282 atoms): 93 to 555 s each on 16 vCPUs (AMD EPYC, Intel Xeon).", "r²SCAN rough single points on the proposed forms in our DFT code, 3 runs (281 to 282 atoms): 41 to 136 s each on 16 vCPUs (AMD EPYC, AMD EPYC 9755, Intel Xeon).", "HSE06 relaxation in our DFT code, 5 runs (281 to 282 atoms): 199 to 907 s each on 16 vCPUs (AMD EPYC, AMD EPYC 9755, Intel Xeon).", "HSE06 single point with a search for lower states in our DFT code (282 atoms): 29 s on one H200.", "HSE06 single point with a search for lower states in our DFT code, 4 runs (281 to 282 atoms): 420 to 1,104 s each on 32 vCPUs (AMD EPYC, AMD EPYC 9755, Intel Xeon).", "HISS single point with a search for lower states in our DFT code, 4 runs (281 to 282 atoms): 651 to 1,037 s each on 32 vCPUs (AMD EPYC, AMD EPYC 9755, Intel Xeon).", "HISS single point with a search for lower states in our DFT code (282 atoms): 53 s on one H200.", "TASK single point with a search for lower states in our DFT code, 4 runs (281 to 282 atoms): 84 to 667 s each on 16 vCPUs (AMD EPYC, Intel Xeon 6975P-C).", "relaxations with a learned potential, and not DFT, 2 runs (282 atoms): 6 to 12 s each on one shared H100."]}